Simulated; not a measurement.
{"series": "Ions by the loss of SMe from MH2(SMe), in the gas", "what_changes": "the central atom, M", "about": "These values are gathered from the members' own records, and the series may have further members that aren't given here. A pair of members is compared in the methods that have both. The methods disagree on it if two put it in opposite orders, each by more than any stated margin, and it's otherwise too close to tell if one is within that margin. Signs are counted likewise. A percentage is null where the mean size is within the margin. Agreement between methods doesn't show that they're right.", "quantities": [{"quantity": "the threshold at 0 K of dissociative attachment, with the electron on what is lost, in eV", "methods_and_checks": ["A threshold is the least energy that an electron has to bring for the parts at rest, with no barrier or resonance calculated, and a negative one means that the step gives out energy. Single points in PySCF, in a triple-zeta basis with diffuse functions (quadruple zeta for CCSD(T)), on ωB97X-D3(BJ) structures, with a shared spin–orbit shift and, unless the value is vertical, zero-point energy. A member may never have been made. Each ion has the lowest form that any start reached. Other isomers weren't searched for, and may lie lower. Thresholds of attachment aren't checked against measurements."], "members": [{"member": "e⁻ + BH2(SMe) → BH2 + SMe⁻", "ωB97M-V": 3.01, "PBE0-D3(BJ)": 3.03, "r²SCAN-D4": 2.93, "B2GP-PLYP-D3(BJ)": 2.95, "CCSD(T)": 2.95}, {"member": "e⁻ + AlH2(SMe) → AlH2 + SMe⁻", "ωB97M-V": 2.14, "PBE0-D3(BJ)": 2.06, "r²SCAN-D4": 2.03, "B2GP-PLYP-D3(BJ)": 2.13, "CCSD(T)": 2.1}, {"member": "e⁻ + GaH2(SMe) → GaH2 + SMe⁻", "ωB97M-V": 1.72, "PBE0-D3(BJ)": 1.79, "r²SCAN-D4": 1.77, "B2GP-PLYP-D3(BJ)": 1.84, "CCSD(T)": 1.78}, {"member": "e⁻ + InH2(SMe) → InH2 + SMe⁻", "ωB97M-V": 1.31, "PBE0-D3(BJ)": 1.35, "r²SCAN-D4": 1.29, "B2GP-PLYP-D3(BJ)": 1.4, "CCSD(T)": 1.33}, {"member": "e⁻ + SiH2(SMe) → SiH2 + SMe⁻", "ωB97M-V": 0.81, "PBE0-D3(BJ)": 1.22, "r²SCAN-D4": 1.31, "B2GP-PLYP-D3(BJ)": 1.04, "CCSD(T)": 0.88}, {"member": "e⁻ + PH2(SMe) → PH2 + SMe⁻", "ωB97M-V": 0.95, "PBE0-D3(BJ)": 1.0, "r²SCAN-D4": 0.89, "B2GP-PLYP-D3(BJ)": 0.92, "CCSD(T)": 0.88}, {"member": "e⁻ + AsH2(SMe) → AsH2 + SMe⁻", "ωB97M-V": 0.63, "PBE0-D3(BJ)": 0.75, "r²SCAN-D4": 0.67, "B2GP-PLYP-D3(BJ)": 0.69, "CCSD(T)": 0.61}, {"member": "e⁻ + SbH2(SMe) → SbH2 + SMe⁻", "ωB97M-V": 0.53, "PBE0-D3(BJ)": 0.66, "r²SCAN-D4": 0.57, "B2GP-PLYP-D3(BJ)": 0.62, "CCSD(T)": 0.53}], "agreement": {"margin": 0.05, "all methods": {"on_each_member's_sign": {"agree": 8, "disagree": 0}, "on_each_pair's_order": {"agree": 26, "disagree": 1, "too_close_to_tell": 1}}, "PBE0-D3(BJ) against ωB97M-V": {"on_each_member's_sign": {"agree": 8, "disagree": 0}, "on_each_pair's_order": {"agree": 27, "disagree": 1}, "mean_difference": 0.095, "mean_absolute_difference_as_percent_of_the_mean_size": 8.3, "mean_absolute_difference_in_changes_between_members_as_percent_of_their_mean_size": 15.1}, "r²SCAN-D4 against ωB97M-V": {"on_each_member's_sign": {"agree": 8, "disagree": 0}, "on_each_pair's_order": {"agree": 26, "disagree": 1, "too_close_to_tell": 1}, "mean_difference": 0.045, "mean_absolute_difference_as_percent_of_the_mean_size": 8.1, "mean_absolute_difference_in_changes_between_members_as_percent_of_their_mean_size": 18.9}, "B2GP-PLYP-D3(BJ) against ωB97M-V": {"on_each_member's_sign": {"agree": 8, "disagree": 0}, "on_each_pair's_order": {"agree": 27, "disagree": 1}, "mean_difference": 0.0613, "mean_absolute_difference_as_percent_of_the_mean_size": 6.2, "mean_absolute_difference_in_changes_between_members_as_percent_of_their_mean_size": 11.1}, "CCSD(T) against ωB97M-V": {"on_each_member's_sign": {"agree": 8, "disagree": 0}, "on_each_pair's_order": {"agree": 27, "disagree": 0, "too_close_to_tell": 1}, "mean_difference": -0.005, "mean_absolute_difference_as_percent_of_the_mean_size": 3.1, "mean_absolute_difference_in_changes_between_members_as_percent_of_their_mean_size": 6.4}}}, {"quantity": "the threshold at 0 K of dissociative ionisation, in eV", "methods_and_checks": ["A threshold is the least energy that an electron has to bring for the parts at rest, with no barrier or resonance calculated, and a negative one means that the step gives out energy. Single points in PySCF, in a triple-zeta basis with diffuse functions (quadruple zeta for CCSD(T)), on ωB97X-D3(BJ) structures, with a shared spin–orbit shift and, unless the value is vertical, zero-point energy. A member may never have been made. Each ion has the lowest form that any start reached. Other isomers weren't searched for, and may lie lower. The check that follows covers only the members that are marked as within it. On 16 measured thresholds of dissociative ionisation (of halomethanes, three hydrides and three carbonyls), ωB97M-V is off by a mean of 0.25 eV (2.1%), which passes the limit of 3% that was set beforehand, as do its trends."], "members": [{"member": "e⁻ + BH2(SMe) → BH2⁺ + SMe + 2 e⁻", "ωB97M-V": 12.97, "PBE0-D3(BJ)": 13.15, "r²SCAN-D4": 13.17, "B2GP-PLYP-D3(BJ)": 12.88, "CCSD(T)": 12.97}, {"member": "e⁻ + AlH2(SMe) → AlH2⁺ + SMe + 2 e⁻", "ωB97M-V": 10.91, "PBE0-D3(BJ)": 10.97, "r²SCAN-D4": 11.02, "B2GP-PLYP-D3(BJ)": 10.91, "CCSD(T)": 11.0}, {"member": "e⁻ + GaH2(SMe) → GaH2⁺ + SMe + 2 e⁻", "ωB97M-V": 10.48, "PBE0-D3(BJ)": 10.53, "r²SCAN-D4": 10.63, "B2GP-PLYP-D3(BJ)": 10.51, "CCSD(T)": 10.58}, {"member": "e⁻ + InH2(SMe) → InH2⁺ + SMe + 2 e⁻", "ωB97M-V": 9.76, "PBE0-D3(BJ)": 9.75, "r²SCAN-D4": 9.79, "B2GP-PLYP-D3(BJ)": 9.77, "CCSD(T)": 9.81}, {"member": "e⁻ + SiH2(SMe) → SiH2⁺ + SMe + 2 e⁻", "ωB97M-V": 11.65, "PBE0-D3(BJ)": 11.85, "r²SCAN-D4": 11.88, "B2GP-PLYP-D3(BJ)": 11.66, "CCSD(T)": 11.79}, {"member": "e⁻ + PH2(SMe) → PH2⁺ + SMe + 2 e⁻", "ωB97M-V": 12.43, "PBE0-D3(BJ)": 12.68, "r²SCAN-D4": 12.74, "B2GP-PLYP-D3(BJ)": 12.43, "CCSD(T)": 12.47}, {"member": "e⁻ + AsH2(SMe) → AsH2⁺ + SMe + 2 e⁻", "ωB97M-V": 11.73, "PBE0-D3(BJ)": 11.94, "r²SCAN-D4": 12.03, "B2GP-PLYP-D3(BJ)": 11.76, "CCSD(T)": 11.76}, {"member": "e⁻ + SbH2(SMe) → SbH2⁺ + SMe + 2 e⁻", "ωB97M-V": 10.96, "PBE0-D3(BJ)": 11.09, "r²SCAN-D4": 11.15, "B2GP-PLYP-D3(BJ)": 10.95, "CCSD(T)": 10.93}], "agreement": {"margin": 0.05, "all methods": {"on_each_member's_sign": {"agree": 8, "disagree": 0}, "on_each_pair's_order": {"agree": 26, "disagree": 1, "too_close_to_tell": 1}}, "PBE0-D3(BJ) against ωB97M-V": {"on_each_member's_sign": {"agree": 8, "disagree": 0}, "on_each_pair's_order": {"agree": 27, "disagree": 0, "too_close_to_tell": 1}, "mean_difference": 0.134, "mean_absolute_difference_as_percent_of_the_mean_size": 1.2, "mean_absolute_difference_in_changes_between_members_as_percent_of_their_mean_size": 8.7}, "r²SCAN-D4 against ωB97M-V": {"on_each_member's_sign": {"agree": 8, "disagree": 0}, "on_each_pair's_order": {"agree": 27, "disagree": 0, "too_close_to_tell": 1}, "mean_difference": 0.19, "mean_absolute_difference_as_percent_of_the_mean_size": 1.7, "mean_absolute_difference_in_changes_between_members_as_percent_of_their_mean_size": 8.9}, "B2GP-PLYP-D3(BJ) against ωB97M-V": {"on_each_member's_sign": {"agree": 8, "disagree": 0}, "on_each_pair's_order": {"agree": 27, "disagree": 0, "too_close_to_tell": 1}, "mean_difference": -0.0025, "mean_absolute_difference_as_percent_of_the_mean_size": 0.2, "mean_absolute_difference_in_changes_between_members_as_percent_of_their_mean_size": 3.1}, "CCSD(T) against ωB97M-V": {"on_each_member's_sign": {"agree": 8, "disagree": 0}, "on_each_pair's_order": {"agree": 26, "disagree": 0, "too_close_to_tell": 2}, "mean_difference": 0.0525, "mean_absolute_difference_as_percent_of_the_mean_size": 0.5, "mean_absolute_difference_in_changes_between_members_as_percent_of_their_mean_size": 5.3}}}, {"quantity": "the threshold at 0 K of dissociative attachment, with the electron on what remains, in eV", "methods_and_checks": ["A threshold is the least energy that an electron has to bring for the parts at rest, with no barrier or resonance calculated, and a negative one means that the step gives out energy. Single points in PySCF, in a triple-zeta basis with diffuse functions (quadruple zeta for CCSD(T)), on ωB97X-D3(BJ) structures, with a shared spin–orbit shift and, unless the value is vertical, zero-point energy. A member may never have been made. Each ion has the lowest form that any start reached. Other isomers weren't searched for, and may lie lower. Thresholds of attachment aren't checked against measurements."], "members": [{"member": "e⁻ + BH2(SMe) → BH2⁻ + SMe", "note": "The singlet of BH2⁻ lies too close to its triplet to be sure of its spin.", "ωB97M-V": 4.54, "PBE0-D3(BJ)": 4.32, "r²SCAN-D4": 4.14, "B2GP-PLYP-D3(BJ)": 4.53, "CCSD(T)": 4.49}, {"member": "e⁻ + AlH2(SMe) → AlH2⁻ + SMe", "ωB97M-V": 2.83, "PBE0-D3(BJ)": 2.76, "r²SCAN-D4": 2.8, "B2GP-PLYP-D3(BJ)": 2.92, "CCSD(T)": 2.79}, {"member": "e⁻ + GaH2(SMe) → GaH2⁻ + SMe", "ωB97M-V": 2.34, "PBE0-D3(BJ)": 2.37, "r²SCAN-D4": 2.36, "B2GP-PLYP-D3(BJ)": 2.48, "CCSD(T)": 2.39}, {"member": "e⁻ + InH2(SMe) → InH2⁻ + SMe", "ωB97M-V": 1.75, "PBE0-D3(BJ)": 1.72, "r²SCAN-D4": 1.68, "B2GP-PLYP-D3(BJ)": 1.8, "CCSD(T)": 1.72}, {"member": "e⁻ + SiH2(SMe) → SiH2⁻ + SMe", "ωB97M-V": 1.63, "PBE0-D3(BJ)": 1.67, "r²SCAN-D4": 1.63, "B2GP-PLYP-D3(BJ)": 1.74, "CCSD(T)": 1.62}, {"member": "e⁻ + PH2(SMe) → PH2⁻ + SMe", "ωB97M-V": 1.52, "PBE0-D3(BJ)": 1.55, "r²SCAN-D4": 1.46, "B2GP-PLYP-D3(BJ)": 1.53, "CCSD(T)": 1.47}, {"member": "e⁻ + AsH2(SMe) → AsH2⁻ + SMe", "ωB97M-V": 1.24, "PBE0-D3(BJ)": 1.28, "r²SCAN-D4": 1.2, "B2GP-PLYP-D3(BJ)": 1.28, "CCSD(T)": 1.19}, {"member": "e⁻ + SbH2(SMe) → SbH2⁻ + SMe", "ωB97M-V": 1.01, "PBE0-D3(BJ)": 1.05, "r²SCAN-D4": 0.99, "B2GP-PLYP-D3(BJ)": 1.1, "CCSD(T)": 1.0}], "agreement": {"margin": 0.05, "all methods": {"on_each_member's_sign": {"agree": 8, "disagree": 0}, "on_each_pair's_order": {"agree": 27, "disagree": 0, "too_close_to_tell": 1}}, "PBE0-D3(BJ) against ωB97M-V": {"on_each_member's_sign": {"agree": 8, "disagree": 0}, "on_each_pair's_order": {"agree": 27, "disagree": 0, "too_close_to_tell": 1}, "mean_difference": -0.0175, "mean_absolute_difference_as_percent_of_the_mean_size": 3.0, "mean_absolute_difference_in_changes_between_members_as_percent_of_their_mean_size": 7.3}, "r²SCAN-D4 against ωB97M-V": {"on_each_member's_sign": {"agree": 8, "disagree": 0}, "on_each_pair's_order": {"agree": 27, "disagree": 0, "too_close_to_tell": 1}, "mean_difference": -0.075, "mean_absolute_difference_as_percent_of_the_mean_size": 3.8, "mean_absolute_difference_in_changes_between_members_as_percent_of_their_mean_size": 9.7}, "B2GP-PLYP-D3(BJ) against ωB97M-V": {"on_each_member's_sign": {"agree": 8, "disagree": 0}, "on_each_pair's_order": {"agree": 28, "disagree": 0}, "mean_difference": 0.065, "mean_absolute_difference_as_percent_of_the_mean_size": 3.2, "mean_absolute_difference_in_changes_between_members_as_percent_of_their_mean_size": 4.9}, "CCSD(T) against ωB97M-V": {"on_each_member's_sign": {"agree": 8, "disagree": 0}, "on_each_pair's_order": {"agree": 28, "disagree": 0}, "mean_difference": -0.0237, "mean_absolute_difference_as_percent_of_the_mean_size": 1.7, "mean_absolute_difference_in_changes_between_members_as_percent_of_their_mean_size": 2.9}}}]}